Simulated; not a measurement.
{"formula": "EuYbH2Br2", "space_group": "P4mm", "property": "relaxed structure and formation energy", "method": {"name": "r²SCAN", "program": "our DFT code", "known_error": "On layered and molecular crystals in our tests, it missed measured formation enthalpies by 0.09 eV per atom on average, and without dispersion forces made volumes 4% too large. Its competing phases and elements may have used any of our builds. Put on one zero, their energies agreed within 0.13 meV per atom in nine of ten, but about one magnetic run in fifty ended in another state."}, "notes": ["The values with spin–orbit coupling rest on a further run, with no atom moved and the spins started along c. All the others leave it out. In our tests on six compounds, our DFT code and VASP differed by 0.01 eV per atom on average in the coupling's effect on the formation energy.", "The hull is built from a list of measured and predicted phases of these elements, in the same method. Most of those were relaxed by a learned potential and then loosely by DFT, which in a few left the potential's cell as it was.", "The formation energy leaves out zero-point energy, which matters with so much hydrogen.", "A label such as Br1 counts that element's sites, in the structure's order.", "Our list of phases has no other structure of this formula, so none was compared.", "r²SCAN can make the volume of a compound of divalent Eu 5% too small. r²SCAN binds trivalent Yb too weakly, by about 0.6 eV for each Yb atom beyond its usual error, and divalent YbCl₂ by 0.4, in our tests against measurement.", "With spin–orbit coupling a gap in r²SCAN is usually too narrow, so it needn't be nearer the real one than the gap without.", "r²SCAN can choose the wrong magnetic order, or give one to a crystal that really has none."], "caution": "Some of these results are doubtful; see the notes after them.", "structure": {"cell": {"a": 3.937, "c": 7.821}, "sites": [["Eu", "1a", 0, 0, 0], ["Yb", "1b", 0.5, 0.5, 0.3386], ["H", "2c", 0.5, 0, 0.1783], ["Br", "1a", 0, 0, 0.5], ["Br", "1b", 0.5, 0.5, 0.83]], "relaxed_in": "r²SCAN", "before_relaxation": {"source": "a calculated one from the Open Quantum Materials Database", "space_group": "P4mm", "cell": {"a": 3.993, "c": 7.151}, "sites": [["Eu", "1a", 0, 0, 0], ["Yb", "1b", 0.5, 0.5, 0.3568], ["H", "2c", 0.5, 0, 0.185], ["Br", "1a", 0, 0, 0.5164], ["Br", "1b", 0.5, 0.5, 0.836]]}}, "values": {"formation_energy_eV_per_atom": -1.504, "energy_above_hull_meV_per_atom": 17, "cohesive_energy_eV_per_atom": 3.43, "band_gap_eV": 0.43, "gap_is_direct": false, "least_direct_gap_eV": 0.48, "density_g_per_cm3": 6.67, "volume_Å3_per_atom": 20.2, "magnetic_order": "ferromagnetic", "kind_of_order_is_decided_in_this_method": false, "net_moment_μB_per_formula_unit": 7.0, "formation_energy_with_spin_orbit_eV_per_atom": -1.484, "band_gap_with_spin_orbit_eV": 0.0, "dimensions_of_bonding": 2, "is_polar": true, "nearest_neighbours_Å": {"Yb–H": 2.33, "Eu–H": 2.41, "Yb–Br": 3.06, "Eu–Br": 3.09}, "neighbours": {"Eu": "4 H at 2.41 Å, 6 Br (4 at 3.09 and 2 at 3.91 Å) and 4 Yb at 3.84 Å", "Yb": "4 H at 2.33 Å, 5 Br (4 at 3.06 and 1 at 3.84 Å) and 4 Eu at 3.84 Å [1 more Br at 3.98 Å]", "H": "2 Yb at 2.33 Å and 2 Eu at 2.41 Å", "Br1": "4 Yb at 3.06 Å and 2 Eu at 3.91 Å", "Br2": "4 Eu at 3.09 Å and 1 Yb at 3.84 Å"}, "shortest_distances_of_other_pairs_Å": {"Eu–Eu": 3.94, "Yb–Yb": 3.94}, "lowest_mixture_of_other_formulas": [{"formula": "EuHBr", "space_group": "P4/nmm", "share_of_atoms": 0.5, "formation_energy_eV_per_atom": -1.562, "structure_is_by_analogy": true}, {"formula": "YbHBr", "space_group": "P4/nmm", "share_of_atoms": 0.5, "formation_energy_eV_per_atom": -1.48, "structure_is_by_analogy": true}], "energy_above_that_mixture_meV_per_atom": 17}, "notes_on_the_results": {"notes": ["DFT reaches this structure both by itself and after a learned potential has taken the relaxation's first steps. No distortion of lower symmetry was looked for, except any that an order of spins or orbitals brings, so the crystal may be unstable against one.", "Through its 4 H and 6 Br, Eu shares faces with 4 Eu and 4 Yb, edges with 4 Yb, and corners with 6 Eu. Through its 4 H and 5 Br, Yb shares faces with 4 Eu and 4 Yb, edges with 4 Eu, and corners with 4 Yb.", "The strongest bonds, judged by their lengths, form layers, and the shortest contact between those is Br–Br at 3.80 Å.", "The formation energy is relative to distorted bcc Eu (antiferromagnetic in r²SCAN), fcc Yb, H₂ molecules and solid Br₂.", "The magnetic order is undecided, since the lowest states are too close to rank with confidence.", "The band gap runs from the top of the valence bands at a point near k = (0.27, 0, 0.5) in the majority spin to the bottom of the conduction bands at M in the other. The least direct gap within one spin lies at M. r²SCAN puts europium's and ytterbium's filled 4f states too high, so the real gap may be much wider than r²SCAN's. Here k is in the reciprocal axes of the conventional cell.", "With spin–orbit coupling it has no gap, as the valence and conduction bands, of both spins together, touch."]}, "run_times": {"relaxation_and_ground_state": ["The learned potential PET-OMat, first guess at the structure, which DFT may not use (6 atoms): 9 s on 4 vCPUs (AMD EPYC).", "Our DFT code, r²SCAN single point, 18 runs (spin-polarised): from 14 s (6 atoms, 72 k-points) to 54 s (24 atoms, 32 k-points, light settings) on 4 vCPUs (Intel Xeon), summing to 8.0 min.", "Our DFT code, r²SCAN single point (12 atoms, 192 k-points, spin-polarised, light settings): 20 s on 16 vCPUs (Intel Xeon).", "Our DFT code, r²SCAN relaxation, 4 runs (6 atoms, spin-polarised): from 16 s (64 k-points, 2 steps) to 45 s (144 k-points, 9 steps) on 4 vCPUs (Intel Xeon), summing to 2.3 min.", "Our DFT code, r²SCAN relaxation, 6 runs (spin-polarised): from 7 s (6 atoms, 512 k-points, 2 steps) to 86 s (24 atoms, 128 k-points, 3 steps) on 16 vCPUs (Intel Xeon), summing to 2.9 min.", "Our DFT code, r²SCAN single point with band energies (6 atoms, 512 k-points, bands at 122 k-points, spin-polarised): 25 s on 16 vCPUs (Intel Xeon).", "Our DFT code, r²SCAN single point with band energies, 2 runs (6 atoms, spin-polarised): 22 s (100 k-points, bands at 13 k-points) and 39 s (512 k-points, bands at 18 k-points) on 4 vCPUs (Intel Xeon).", "Our DFT code, r²SCAN+SOC single point with band energies (6 atoms, 100 k-points, bands at 13 k-points): 50 s on 4 vCPUs (Intel Xeon).", "Together these used 1.8 vCPU-hours."]}}